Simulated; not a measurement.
{"formula": "La4Cu5As8", "space_group": "Amm2", "property": "orbital make-up of the electronic states", "method": {"name": "r²SCAN, with Löwdin's projections of the states", "program": "our DFT code", "known_error": "In our tests on 61 crystals, our DFT code and VASP agreed within 0.05 eV on a centre and 1 point on a share nine times in ten, but another choice of orbitals often changes a share by 10 to 60% of itself, and typically moves a centre by 0.1 eV, or by 0.3 for an early metal's d and 0.7 for a metal's p."}, "notes": ["Our DFT code projects the states on free atoms' orbitals, made orthogonal by Löwdin's method, and our own script averages over energy, so counts and shares are approximate.", "A shell's centre is the mean energy of the middle 80% of its filled states, over all its element's atoms, and its marks are the means around their 10% and 90% points. Its count includes its share of the bonds, so a formally empty shell has one too.", "Energies are from the Fermi level, and states are counted down to −12 eV, or −17 for La 5d, As 4s and As 4p. A shell may have gaps between its marks, so its centre is a mean and needn't be a level. Weight in a distant band can pull a mark far out, and the centre too.", "Densities of states are of both spins, and are converged to about 5%, except beside narrow peaks and in dips. Those at the Fermi level are averaged over about 0.1 eV, so beside a steep edge they take in its tail.", "The rest of the states lies in shells that aren't named, such as most elements' outer s, or in no orbital, as between the atoms. Most metals' empty p shells aren't projected on, so their neighbours' counts and shares take in part of that weight.", "The d shell of La is wide enough to take in part of the neighbours' states, so its weight in the filled states and at the Fermi level can be too high.", "The f shell of La is empty in the free atom, so its count is mixed in from other states, and its weight in the filled states and at the Fermi level depends much on the projection."], "structure": {"cell": {"a": 5.807, "b": 5.805, "c": 20.287}, "sites": [["La", "2a", 0, 0, 0], ["La", "2a", 0, 0, 0.242], ["La", "2b", 0.5, 0, 0.5001], ["La", "2b", 0.5, 0, 0.7422], ["Cu", "2a", 0, 0, 0.6794], ["Cu", "8f", 0.2541, 0.2448, 0.3705], ["As", "2a", 0, 0, 0.442], ["As", "2a", 0, 0, 0.8012], ["As", "2b", 0.5, 0, 0.2979], ["As", "2b", 0.5, 0, 0.9412], ["As", "8f", 0.2699, 0.2302, 0.1201]], "relaxed_in": "r²SCAN", "starting_structure": "a calculated one from the Materials Project"}, "values": {"filled_shells": {"La 5d": {"electrons_per_atom": 2.1, "centre_eV": null, "lower_mark_eV": null, "upper_mark_eV": -0.8}, "La 4f": {"electrons_per_atom": 0.2, "centre_eV": -1.83, "lower_mark_eV": -5.5, "upper_mark_eV": -0.4}, "Cu 3d": {"electrons_per_atom": 9.7, "centre_eV": -3.06, "lower_mark_eV": -4.2, "upper_mark_eV": -1.7}, "As 4s": {"electrons_per_atom": 1.6, "centre_eV": -10.99, "lower_mark_eV": -12.4, "upper_mark_eV": -6.2}, "As 4p": {"electrons_per_atom": 3.7, "centre_eV": -3.19, "lower_mark_eV": -5.6, "upper_mark_eV": -0.9}}, "states_at_the_fermi_level_per_eV_per_atom": 0.15, "mean_states_per_eV_per_atom_in_ranges_from_the_fermi_level": {"−1.5 to 0 eV": 0.52, "−0.3 to 0 eV": 0.17, "0 to 0.3 eV": 0.13, "0 to 1.5 eV": 0.22}, "shares_at_the_fermi_level_percent": {"As 4p": 55, "La 5d": 16, "Cu 3d": 15, "La 4f": 7, "As 4s": 4, "the rest": 4}, "states_at_the_fermi_level_per_eV_per_atom_of_its_element": {"La 5d": 0.098, "La 4f": 0.043, "Cu 3d": 0.073, "As 4s": 0.013, "As 4p": 0.17}}, "ground_state": {"method": "r²SCAN", "program": "our DFT code", "energy_above_hull_meV_per_atom": 10, "magnetic_order": "none"}, "notes_on_the_results": {"notes": ["Part of La 5d lies far down, among the s bands, which pull its lower mark down to −9.6 eV, and can pull its centre too, which comes out at −3.21 eV, so neither is given as a value.", "Within 1.5 eV of the Fermi level the density of states, per eV and atom and averaged over about 0.1 eV, is highest (0.73) at −0.90 eV. Within 1.5 eV of the Fermi level it is lowest (0.13) at +0.25 eV."]}, "run_times": {"this_property": ["Our DFT code, r²SCAN single point with density of states (17 atoms, 294 k-points, 12×12×12 k-mesh for the density of states): 5.5 min on 16 vCPUs (Intel Xeon)."]}}